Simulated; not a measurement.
{"material": "Ti₂AlN on CdZnTe₂(001)", "family": "semiconductors under one contact", "design": {"semiconductor": "CdZnTe2", "face": "(001)", "contact": "Ti2AlN"}, "name": "Ti₂AlN on CdZnTe₂(001)", "semiconductor": "CdZnTe2", "semiconductor_face": "(001)", "contact": "Ti2AlN", "contact_structure": "MAX phase", "contact_space_group": "P6_3/mmc", "spin": "none, so any magnetic order is left out", "terminating_element": null, "segregated_element": null, "method": "Periodic cells of alternating semiconductor and contact, each with two interfaces and its own orientation of the contact, which takes the strain. The learned potential PET-MAD chose each cell's endings and arrangement. Our DFT code then relaxed all but the semiconductor's middle in r²SCAN (PAW, 480 eV). A barrier joins r²SCAN's Fermi level to the bulk's HSE06 band edges through the electrostatic potential in that middle, with spin–orbit coupling in the valence edge. It and the interface energy are means of the cell's two interfaces. The interface energy is against the bulk semiconductor and the strained contact, whose strain energy is the learned potential's, at the chemical potentials given, and against the pure element for any added atoms. A relaxation has settled once its forces are under 0.12 eV/Å and the next step promises under 0.03 eV, or once they are under 0.35 eV/Å and two steps have gained under 0.03 eV.", "check_against_measurements": {"summary": "The calculated electron barriers were compared with 84 published values, for cleanly laid metals and a few silicides on 16 semiconductors, and their difference between two semiconductors under one contact was 0.42 eV off (root mean square), or 0.38 eV without two partly finished cases. Diamond, SiC, GaN and ZnO were then set aside, as their barriers had been 0.6 to 1.2 eV off in separate checks of changing the contact, and on the other eleven it was 0.30 eV off, against 0.58 eV for predicting none, with barriers that were 0.16 eV too low on average, and nearly 0.4 eV on ZnS, ZnTe and CdTe. The difference between two contacts on one III–V crystal was worse than predicting none, and so was that between two nitrides or other such compounds on Si or Ge. On Ge, counting a later comparison, six of the seven contacts that were calculated under 0.35 eV measure 0.49 to 0.60. The ordered alloys, InAs, GaSb, AlSb, AlP, BP, BAs, BeTe, CdSe, the polar faces of CdS, compound contacts on any of these but Si and Ge, hole barriers, interface energies and the effect of changing the face are unchecked.", "properties": {"electron barrier": {"bar": "missed, with an error in a change of 0.42 eV, against a bar of 0.40 and 1.50 for predicting no change, once two partly finished cases are counted", "least_change_taken_as_resolved": "0.45 eV"}}, "failed": {"a barrier's change between two contacts on one III–V crystal": "an error in a change of 0.22 eV, against a bar of 0.40 and 0.17 for predicting no change", "a barrier's change between two nitrides or other such compounds on Si or Ge": "an error in a change of 0.36 eV, against a bar of 0.40 and 0.26 for predicting no change"}}, "notes": ["a negative interface energy may mean that the two crystals gain by reacting, or may come from a free chemical potential's being put in the middle of its range. The barrier is that of the arrangements found, and another search could give a different one", "every interface is clean and at 0 K; the search lets the outer 3 to 4 Å of each crystal mix, which for a reactive metal can take up most or all of the contact, as that may be only 11 Å thick", "the search is short and can miss the lowest arrangement, and the barriers have no image lowering or band bending", "the k-mesh is shifted to leave out the zone's centre, so states at a band's very edge aren't sampled; a negative barrier means that the Fermi level lies in the band, and its size is rough", "VASP supplied the band edges' small steps from the k-mesh to the true extrema, and the spin–orbit shift", "CdZnTe₂ is an ordered crystal, which stands for the alloy with equal parts", "a parent compound's calculated gap is 0.2 to 0.4 eV too narrow, so this crystal's is probably narrower than the real alloy's"], "caution": "Some of these results are doubtful; see the notes after them.", "electron_barrier_eV": 0.67, "hole_barrier_eV": 0.81, "hse06_band_gap_eV": 1.48, "interface_energy_J_per_m2": -0.49, "values_are": "means over the cells", "cells_without_a_result": 0, "barrier_standard_error_eV": 0.11, "barrier_standard_error_is": "from these cells' scatter", "chemical_potentials_against_the_elements_eV": {"Cd": -0.74, "Zn": -0.74, "Te": -0.37, "Ti": -0.86, "Al": -1.73, "N": -1.73}, "cells": [{"contact_face": "(0001)", "contact_strains_percent": [6.1, 2.1], "area_angstrom2": 99.8, "formula": "Al24Cd20N37Te46Ti73Zn20", "electron_barrier_eV": 0.47, "hole_barrier_eV": 1.01, "interface_energy_J_per_m2": -0.52, "rough_electron_barriers_at_the_semiconductors_upper_and_lower_faces_from_the_field_in_its_middle_eV": [0.78, 0.16], "k_mesh": [4, 2, 1], "largest_force_eV_per_angstrom": 0.107, "relaxation_settled": true, "thickest_mixed_layer_angstrom": 0.3, "contact_atoms": 134, "contact_atoms_over_3.6_angstrom_from_the_semiconductors": 97, "structure_from_the_learned_potential": {"lattice_angstrom": [[4.468, 4.468, 0.0], [-13.403, 8.936, 0.0], [-2.299, 3.05, 44.968]], "species": ["Ti", "Ti", "Ti", "Ti", "Ti", "Ti", "Ti", "Ti", "Ti", "Ti", "Ti", "Ti", "N", "N", "N", "N", "N", "N", "N", "N", "N", "N", "N", "N", "Ti", "Ti", "Ti", "Ti", "Ti", "Ti", "Ti", "Ti", "Ti", "Ti", "Ti", "Ti", "N", "Te", "Te", "Te", "Te", "Te", "Cd", "Cd", "Ti", "Cd", "Cd", "Cd", "Te", "Te", "Te", "Te", "Te", "Zn", "Zn", "Zn", "Zn", "Zn", "Te", "Te", "Te", "Te", "Te", "Cd", "Cd", "Cd", "Cd", "Cd", "Te", "Te", "Te", "Te", "Te", "Zn", "Zn", "Zn", "Zn", "Zn", "Te", "Te", "Te", "Te", "Te", "Cd", "Cd", "Cd", "Cd", "Cd", "Te", "Te", "Te", "Te", "Te", "Zn", "Zn", "Zn", "Zn", "Zn", "Te", "Te", "Te", "Te", "Te", "Cd", "Cd", "Cd", "Cd", "Cd", "Te", "Te", "Te", "Te", "Te", "Zn", "Zn", "Zn", "Te", "Zn", "Te", "Te", "Zn", "Te", "Te", "Te", "Ti", "Ti", "Ti", "Ti", "Ti", "Ti", "Ti", "Ti", "Ti", "Ti", "Ti", "Ti", "N", "N", "N", "N", "N", "N", "N", "N", "N", "N", "N", "N", "Ti", "Ti", "Ti", "Ti", "Ti", "Ti", "Ti", "Ti", "Ti", "Ti", "Ti", "Ti", "Al", "Al", "Al", "Al", "Al", "Al", "Al", "Al", "Al", "Al", "Al", "Al", "Ti", "Ti", "Ti", "Ti", "Ti", "Ti", "Ti", "Ti", "Ti", "Ti", "Ti", "Ti", "N", "N", "N", "N", "N", "N", "N", "N", "N", "N", "N", "N", "Ti", "Ti", "Ti", "Ti", "Ti", "Ti", "Ti", "Ti", "Ti", "Ti", "Ti", "Ti", "Al", "Al", "Al", "Al", "Al", "Al", "Al", "Al", "Al", "Al", "Al", "Al"], "cartesian_positions_angstrom": [[-4.475, 6.168, -17.782], [-7.479, 6.886, -17.766], [-8.952, 12.847, -17.743], [-5.236, 9.128, -17.742], [-11.18, 10.605, -17.734], [-10.458, 7.63, -17.736], [-2.269, 8.402, -17.735], [-8.207, 9.86, -17.726], [-3.715, 3.175, -17.722], [-0.75, 2.43, -17.71], [1.475, 4.668, -17.709], [-1.501, 5.398, -17.709], [-5.744, 7.404, -16.692], [-8.73, 8.126, -16.673], [-9.435, 11.088, -16.664], [-4.971, 4.426, -16.67], [-11.692, 8.866, -16.649], [-2.004, 3.687, -16.632], [-2.758, 6.673, -16.63], [-6.484, 10.361, -16.621], [-3.512, 9.63, -16.619], [3.214, 5.162, -16.61], [0.987, 2.922, -16.61], [0.248, 5.902, -16.599], [-1.003, 7.178, -15.598], [2.745, 3.4, -15.575], [-6.172, 5.69, -15.576], [-9.202, 6.4, -15.565], [0.494, 1.169, -15.552], [-7.021, 8.569, -15.534], [-3.342, 5.02, -15.519], [-7.732, 11.596, -15.487], [-2.474, 1.967, -15.475], [-0.266, 4.16, -15.469], [-9.956, 9.357, -15.459], [-4.033, 7.851, -15.46], [-4.491, 6.194, -14.333], [1.622, 4.506, -13.382], [-2.069, 8.415, -13.384], [-2.083, 3.97, -13.33], [-5.657, 9.471, -13.318], [-11.873, 8.94, -13.292], [-8.582, 7.986, -13.154], [-9.56, 11.032, -13.101], [-5.718, 6.695, -13.104], [-2.193, 6.218, -11.538], [-2.113, 1.91, -11.287], [-6.714, 11.301, -11.135], [-4.676, 6.625, -10.367], [-8.564, 6.91, -10.344], [0.335, 2.203, -10.185], [-9.255, 11.197, -10.217], [-0.016, 6.615, -9.919], [-4.454, 8.925, -8.899], [-0.004, 0.076, -8.689], [-8.919, 8.988, -8.69], [-4.552, 4.518, -8.665], [-0.013, 4.273, -8.59], [-11.148, 8.9, -7.25], [-2.329, 8.95, -7.286], [-6.639, 8.98, -7.321], [2.256, 4.461, -7.205], [-2.302, 4.47, -7.24], [-6.702, 11.169, -5.514], [-2.234, 6.702, -5.514], [-6.702, 6.702, -5.514], [-11.169, 11.169, -5.514], [-2.234, 2.234, -5.514], [-8.936, 6.702, -3.791], [0.0, 6.702, -3.791], [-4.468, 6.702, -3.791], [-8.936, 11.169, -3.791], [0.0, 2.234, -3.791], [-8.936, 8.936, -2.326], [-4.468, 4.468, -2.326], [-4.468, 8.936, -2.326], [0.0, 0.0, -2.326], [0.0, 4.468, -2.326], [-11.169, 8.936, -0.862], [-2.234, 8.936, -0.862], [-6.702, 8.936, -0.862], [2.234, 4.468, -0.862], [-2.234, 4.468, -0.862], [-6.702, 11.169, 0.862], [-2.234, 6.702, 0.862], [-6.702, 6.702, 0.862], [-11.169, 11.169, 0.862], [-2.234, 2.234, 0.862], [-8.936, 6.702, 2.586], [0.0, 6.702, 2.586], [-4.468, 6.702, 2.586], [-8.936, 11.169, 2.586], [0.0, 2.234, 2.586], [-8.936, 8.936, 4.05], [-4.468, 4.468, 4.05], [-4.468, 8.936, 4.05], [0.0, 0.0, 4.05], [0.0, 4.468, 4.05], [-11.169, 8.936, 5.514], [-2.234, 8.936, 5.514], [-6.702, 8.936, 5.514], [2.234, 4.468, 5.514], [-2.234, 4.468, 5.514], [-6.693, 11.188, 7.208], [-2.349, 6.745, 7.311], [-6.548, 6.714, 7.249], [-11.202, 11.182, 7.247], [-2.175, 2.26, 7.225], [-8.892, 6.252, 8.723], [-0.004, 1.921, 8.934], [-4.462, 6.353, 9.076], [0.009, 6.734, 8.97], [-8.934, 11.137, 9.106], [-8.772, 8.632, 9.43], [0.021, 4.305, 9.745], [-4.415, 6.797, 11.67], [2.074, 4.834, 11.674], [0.163, 7.001, 11.669], [-1.974, 4.368, 11.749], [-2.105, 8.771, 11.79], [-9.203, 11.706, 11.79], [-11.515, 9.64, 11.849], [-7.523, 7.767, 11.902], [-6.101, 10.732, 11.944], [-2.372, 2.474, 13.823], [-0.064, 4.786, 13.837], [-6.072, 6.242, 13.875], [-7.504, 12.163, 13.927], [-3.803, 8.434, 13.977], [-3.107, 5.52, 13.971], [-9.756, 9.971, 13.996], [0.667, 1.745, 14.014], [-0.851, 7.735, 14.02], [-9.006, 6.944, 14.046], [2.945, 3.959, 14.027], [-6.747, 9.204, 14.068], [-0.599, 3.024, 14.994], [-1.337, 5.969, 15.018], [-3.553, 3.759, 15.024], [1.65, 5.238, 15.055], [-10.244, 8.208, 15.08], [-11.004, 11.181, 15.072], [-13.217, 8.962, 15.075], [-8.007, 10.44, 15.099], [-4.326, 6.726, 15.116], [-6.551, 4.504, 15.126], [-5.032, 9.692, 15.137], [-7.268, 7.456, 15.164], [-1.819, 4.238, 16.119], [1.142, 3.51, 16.142], [0.41, 6.478, 16.141], [-1.092, 1.288, 16.147], [-4.8, 4.986, 16.18], [-11.497, 9.451, 16.186], [-9.257, 11.693, 16.194], [-2.558, 7.204, 16.198], [-5.534, 7.947, 16.222], [-8.524, 8.712, 16.218], [-7.769, 5.722, 16.225], [-6.29, 10.955, 16.222], [-0.103, 4.749, 18.364], [2.877, 4.016, 18.379], [-2.327, 2.525, 18.365], [0.641, 1.782, 18.377], [-9.774, 9.967, 18.398], [-6.792, 9.218, 18.413], [-3.802, 8.457, 18.41], [-7.541, 12.202, 18.4], [-9.028, 6.984, 18.413], [-6.034, 6.222, 18.409], [-3.055, 5.474, 18.384], [-0.823, 7.713, 18.388], [1.151, 3.502, 20.587], [-9.274, 11.693, 20.592], [-1.083, 1.268, 20.586], [-11.507, 9.46, 20.593], [-8.524, 8.713, 20.602], [-5.542, 7.963, 20.604], [-2.562, 7.216, 20.597], [-6.291, 10.946, 20.602], [-7.776, 5.73, 20.604], [-4.796, 4.983, 20.6], [-1.822, 4.242, 20.596], [0.412, 6.475, 20.592], [-0.584, 3.002, 21.703], [-11.011, 11.196, 21.701], [1.65, 5.236, 21.702], [-13.245, 8.962, 21.7], [-10.264, 8.217, 21.707], [-7.28, 7.469, 21.712], [-4.301, 6.722, 21.712], [-8.03, 10.45, 21.708], [-5.047, 9.702, 21.711], [-6.534, 4.488, 21.711], [-3.558, 3.743, 21.708], [-1.323, 5.978, 21.708], [-0.083, 4.736, 22.818], [2.891, 3.993, 22.812], [-2.318, 2.501, 22.819], [0.657, 1.759, 22.813], [-9.768, 9.952, 22.817], [-6.783, 9.206, 22.823], [-3.8, 8.458, 22.822], [-7.533, 12.186, 22.813], [-9.018, 6.97, 22.817], [-6.036, 6.223, 22.825], [-3.059, 5.48, 22.823], [-0.825, 7.712, 22.821], [1.166, 3.484, 25.018], [-9.26, 11.686, 25.012], [-1.071, 1.244, 25.018], [-11.508, 9.438, 25.014], [-8.522, 8.692, 25.009], [-5.517, 7.955, 25.021], [-2.551, 7.212, 25.034], [-6.273, 10.954, 25.016], [-7.768, 5.72, 25.027], [-4.78, 4.973, 25.032], [-1.813, 4.236, 25.023], [0.418, 6.465, 25.024]]}, "structure_relaxed_in_r2scan": {"lattice_angstrom": [[4.468, 4.468, 0.0], [-13.403, 8.936, 0.0], [-2.299, 3.055, 45.01]], "species": ["Ti", "Ti", "Ti", "Ti", "Ti", "Ti", "Ti", "Ti", "Ti", "Ti", "Ti", "Ti", "N", "N", "N", "N", "N", "N", "N", "N", "N", "N", "N", "N", "Ti", "Ti", "Ti", "Ti", "Ti", "Ti", "Ti", "Ti", "Ti", "Ti", "Ti", "Ti", "N", "Te", "Te", "Te", "Te", "Te", "Cd", "Cd", "Ti", "Cd", "Cd", "Cd", "Te", "Te", "Te", "Te", "Te", "Zn", "Zn", "Zn", "Zn", "Zn", "Te", "Te", "Te", "Te", "Te", "Cd", "Cd", "Cd", "Cd", "Cd", "Te", "Te", "Te", "Te", "Te", "Zn", "Zn", "Zn", "Zn", "Zn", "Te", "Te", "Te", "Te", "Te", "Cd", "Cd", "Cd", "Cd", "Cd", "Te", "Te", "Te", "Te", "Te", "Zn", "Zn", "Zn", "Zn", "Zn", "Te", "Te", "Te", "Te", "Te", "Cd", "Cd", "Cd", "Cd", "Cd", "Te", "Te", "Te", "Te", "Te", "Zn", "Zn", "Zn", "Te", "Zn", "Te", "Te", "Zn", "Te", "Te", "Te", "Ti", "Ti", "Ti", "Ti", "Ti", "Ti", "Ti", "Ti", "Ti", "Ti", "Ti", "Ti", "N", "N", "N", "N", "N", "N", "N", "N", "N", "N", "N", "N", "Ti", "Ti", "Ti", "Ti", "Ti", "Ti", "Ti", "Ti", "Ti", "Ti", "Ti", "Ti", "Al", "Al", "Al", "Al", "Al", "Al", "Al", "Al", "Al", "Al", "Al", "Al", "Ti", "Ti", "Ti", "Ti", "Ti", "Ti", "Ti", "Ti", "Ti", "Ti", "Ti", "Ti", "N", "N", "N", "N", "N", "N", "N", "N", "N", "N", "N", "N", "Ti", "Ti", "Ti", "Ti", "Ti", "Ti", "Ti", "Ti", "Ti", "Ti", "Ti", "Ti", "Al", "Al", "Al", "Al", "Al", "Al", "Al", "Al", "Al", "Al", "Al", "Al"], "cartesian_positions_angstrom": [[-4.473, 6.177, -17.776], [-7.482, 6.891, -17.771], [-8.943, 12.848, -17.757], [-5.228, 9.128, -17.746], [-11.177, 10.602, -17.752], [-10.448, 7.624, -17.751], [-2.29, 8.406, -17.736], [-8.211, 9.861, -17.734], [-3.722, 3.168, -17.721], [-0.747, 2.431, -17.726], [1.473, 4.669, -17.701], [-1.485, 5.396, -17.716], [-5.75, 7.404, -16.684], [-8.727, 8.128, -16.652], [-9.437, 11.089, -16.657], [-4.986, 4.42, -16.665], [-11.698, 8.874, -16.641], [-1.997, 3.681, -16.634], [-2.741, 6.683, -16.614], [-6.49, 10.36, -16.611], [-3.513, 9.645, -16.597], [3.218, 5.163, -16.595], [0.989, 2.917, -16.591], [0.252, 5.906, -16.552], [-1.025, 7.196, -15.582], [2.749, 3.392, -15.581], [-6.166, 5.687, -15.546], [-9.213, 6.403, -15.565], [0.485, 1.183, -15.559], [-7.011, 8.593, -15.545], [-3.365, 5.037, -15.526], [-7.734, 11.611, -15.513], [-2.459, 1.979, -15.499], [-0.262, 4.159, -15.489], [-9.977, 9.355, -15.486], [-4.051, 7.87, -15.413], [-4.491, 6.197, -14.351], [1.632, 4.492, -13.398], [-2.034, 8.429, -13.346], [-2.063, 4.002, -13.361], [-5.605, 9.431, -13.325], [-11.841, 8.938, -13.286], [-8.557, 7.976, -13.21], [-9.515, 11.032, -13.176], [-5.712, 6.695, -13.09], [-2.222, 6.2, -11.545], [-2.13, 1.923, -11.357], [-6.708, 11.36, -11.149], [-4.693, 6.639, -10.332], [-8.575, 6.886, -10.314], [0.301, 2.201, -10.165], [-9.247, 11.185, -10.212], [-0.021, 6.615, -9.921], [-4.464, 8.936, -8.88], [-0.007, 0.068, -8.693], [-8.915, 8.983, -8.692], [-4.557, 4.511, -8.671], [-0.025, 4.274, -8.587], [-11.151, 8.905, -7.239], [-2.328, 8.941, -7.267], [-6.645, 8.972, -7.295], [2.253, 4.459, -7.196], [-2.306, 4.468, -7.226], [-6.702, 11.169, -5.514], [-2.234, 6.702, -5.514], [-6.702, 6.702, -5.514], [-11.169, 11.169, -5.514], [-2.234, 2.234, -5.514], [-8.936, 6.702, -3.791], [0.0, 6.702, -3.791], [-4.468, 6.702, -3.791], [-8.936, 11.169, -3.791], [0.0, 2.234, -3.791], [-8.936, 8.936, -2.326], [-4.468, 4.468, -2.326], [-4.468, 8.936, -2.326], [0.0, 0.0, -2.326], [0.0, 4.468, -2.326], [-11.169, 8.936, -0.862], [-2.234, 8.936, -0.862], [-6.702, 8.936, -0.862], [2.234, 4.468, -0.862], [-2.234, 4.468, -0.862], [-6.702, 11.169, 0.862], [-2.234, 6.702, 0.862], [-6.702, 6.702, 0.862], [-11.169, 11.169, 0.862], [-2.234, 2.234, 0.862], [-8.936, 6.702, 2.586], [0.0, 6.702, 2.586], [-4.468, 6.702, 2.586], [-8.936, 11.169, 2.586], [0.0, 2.234, 2.586], [-8.936, 8.936, 4.05], [-4.468, 4.468, 4.05], [-4.468, 8.936, 4.05], [0.0, 0.0, 4.05], [0.0, 4.468, 4.05], [-11.169, 8.936, 5.514], [-2.234, 8.936, 5.514], [-6.702, 8.936, 5.514], [2.234, 4.468, 5.514], [-2.234, 4.468, 5.514], [-6.694, 11.189, 7.206], [-2.36, 6.746, 7.323], [-6.57, 6.716, 7.263], [-11.212, 11.183, 7.253], [-2.184, 2.261, 7.226], [-8.914, 6.251, 8.73], [-0.013, 1.911, 8.92], [-4.47, 6.324, 9.068], [0.006, 6.744, 8.963], [-8.936, 11.136, 9.092], [-8.748, 8.629, 9.482], [0.014, 4.299, 9.717], [-4.345, 6.722, 11.684], [2.058, 4.82, 11.674], [0.182, 6.98, 11.668], [-1.982, 4.386, 11.742], [-2.134, 8.757, 11.783], [-9.175, 11.701, 11.793], [-11.526, 9.673, 11.843], [-7.468, 7.74, 11.904], [-6.175, 10.772, 11.949], [-2.354, 2.477, 13.814], [-0.072, 4.775, 13.823], [-6.06, 6.208, 13.879], [-7.489, 12.177, 13.943], [-3.779, 8.406, 13.988], [-3.114, 5.511, 13.972], [-9.741, 9.98, 13.991], [0.663, 1.747, 14.008], [-0.848, 7.717, 14.016], [-8.999, 6.939, 14.003], [2.943, 3.982, 14.011], [-6.728, 9.193, 14.034], [-0.611, 3.026, 14.968], [-1.336, 5.974, 15.006], [-3.559, 3.742, 15.009], [1.651, 5.245, 15.034], [-10.232, 8.221, 15.051], [-11.003, 11.191, 15.048], [-13.221, 8.98, 15.065], [-8.004, 10.442, 15.065], [-4.313, 6.72, 15.115], [-6.559, 4.477, 15.119], [-5.011, 9.68, 15.112], [-7.26, 7.443, 15.13], [-1.822, 4.234, 16.105], [1.135, 3.519, 16.139], [0.418, 6.464, 16.148], [-1.098, 1.3, 16.155], [-4.81, 4.99, 16.183], [-11.496, 9.466, 16.176], [-9.256, 11.706, 16.183], [-2.562, 7.199, 16.216], [-5.536, 7.945, 16.211], [-8.523, 8.716, 16.198], [-7.766, 5.726, 16.213], [-6.289, 10.953, 16.189], [-0.114, 4.756, 18.369], [2.861, 4.034, 18.375], [-2.34, 2.535, 18.374], [0.634, 1.795, 18.377], [-9.786, 9.983, 18.396], [-6.804, 9.218, 18.406], [-3.82, 8.47, 18.412], [-7.553, 12.214, 18.395], [-9.021, 6.998, 18.406], [-6.049, 6.241, 18.411], [-3.075, 5.477, 18.395], [-0.832, 7.728, 18.395], [1.15, 3.506, 20.591], [-9.274, 11.697, 20.6], [-1.083, 1.274, 20.593], [-11.506, 9.465, 20.602], [-8.526, 8.717, 20.608], [-5.541, 7.967, 20.615], [-2.565, 7.22, 20.604], [-6.291, 10.95, 20.603], [-7.777, 5.732, 20.612], [-4.797, 4.987, 20.608], [-1.823, 4.244, 20.609], [0.413, 6.478, 20.604], [-0.58, 3.002, 21.717], [-11.009, 11.195, 21.713], [1.654, 5.236, 21.717], [-13.241, 8.962, 21.711], [-10.262, 8.218, 21.718], [-7.278, 7.469, 21.724], [-4.297, 6.72, 21.726], [-8.026, 10.451, 21.716], [-5.045, 9.702, 21.724], [-6.531, 4.487, 21.723], [-3.555, 3.743, 21.724], [-1.321, 5.976, 21.723], [-0.078, 4.732, 22.838], [2.897, 3.989, 22.824], [-2.312, 2.498, 22.839], [0.661, 1.758, 22.826], [-9.761, 9.95, 22.835], [-6.781, 9.205, 22.833], [-3.795, 8.456, 22.84], [-7.529, 12.184, 22.83], [-9.015, 6.969, 22.828], [-6.032, 6.22, 22.842], [-3.056, 5.48, 22.841], [-0.822, 7.71, 22.834], [1.182, 3.468, 25.044], [-9.243, 11.676, 25.04], [-1.061, 1.239, 25.043], [-11.495, 9.432, 25.038], [-8.515, 8.692, 25.039], [-5.501, 7.942, 25.052], [-2.541, 7.204, 25.064], [-6.267, 10.947, 25.042], [-7.76, 5.715, 25.058], [-4.769, 4.962, 25.063], [-1.801, 4.22, 25.05], [0.429, 6.46, 25.052]]}}, {"contact_face": "(0001)", "contact_strains_percent": [4.0, 0.1], "area_angstrom2": 119.8, "formula": "Al30Cd24N46Te53Ti90Zn23", "electron_barrier_eV": 0.87, "hole_barrier_eV": 0.61, "interface_energy_J_per_m2": -0.4, "rough_electron_barriers_at_the_semiconductors_upper_and_lower_faces_from_the_field_in_its_middle_eV": [0.81, 0.92], "k_mesh": [4, 2, 1], "largest_force_eV_per_angstrom": 0.093, "relaxation_settled": true, "thickest_mixed_layer_angstrom": 0.0, "contact_atoms": 166, "contact_atoms_over_3.6_angstrom_from_the_semiconductors": 125, "structure_from_the_learned_potential": {"lattice_angstrom": [[-8.936, 0.0, 0.0], [-4.468, -13.403, 0.0], [1.401, 3.754, 45.09]], "species": ["Ti", "Ti", "Ti", "Ti", "Ti", "Ti", "Ti", "Ti", "Ti", "Ti", "Ti", "Ti", "Ti", "Ti", "Ti", "N", "N", "N", "N", "N", "N", "N", "N", "N", "N", "N", "N", "N", "N", "N", "Ti", "Ti", "Ti", "Ti", "Ti", "Ti", "Ti", "Ti", "Ti", "Ti", "Ti", "Ti", "Ti", "Ti", "Ti", "N", "Te", "Te", "Te", "Te", "Te", "Cd", "Cd", "Cd", "Cd", "Cd", "Cd", "Te", "Te", "Te", "Te", "Te", "Te", "Zn", "Zn", "Zn", "Zn", "Zn", "Zn", "Te", "Te", "Te", "Te", "Te", "Te", "Cd", "Cd", "Cd", "Cd", "Cd", "Cd", "Te", "Te", "Te", "Te", "Te", "Te", "Zn", "Zn", "Zn", "Zn", "Zn", "Zn", "Te", "Te", "Te", "Te", "Te", "Te", "Cd", "Cd", "Cd", "Cd", "Cd", "Cd", "Te", "Te", "Te", "Te", "Te", "Te", "Zn", "Zn", "Zn", "Zn", "Zn", "Zn", "Te", "Te", "Te", "Te", "Te", "Te", "Cd", "Cd", "Cd", "Cd", "Cd", "Cd", "Te", "Te", "Te", "Te", "Te", "Te", "Zn", "Zn", "Zn", "Zn", "Te", "Zn", "Te", "Te", "Te", "Te", "Te", "Ti", "Ti", "Ti", "Ti", "Ti", "Ti", "Ti", "Ti", "Ti", "Ti", "Ti", "Ti", "Ti", "Ti", "Ti", "N", "N", "N", "N", "N", "N", "N", "N", "N", "N", "N", "N", "N", "N", "N", "Ti", "Ti", "Ti", "Ti", "Ti", "Ti", "Ti", "Ti", "Ti", "Ti", "Ti", "Ti", "Ti", "Ti", "Ti", "Al", "Al", "Al", "Al", "Al", "Al", "Al", "Al", "Al", "Al", "Al", "Al", "Al", "Al", "Al", "Ti", "Ti", "Ti", "Ti", "Ti", "Ti", "Ti", "Ti", "Ti", "Ti", "Ti", "Ti", "Ti", "Ti", "Ti", "N", "N", "N", "N", "N", "N", "N", "N", "N", "N", "N", "N", "N", "N", "N", "Ti", "Ti", "Ti", "Ti", "Ti", "Ti", "Ti", "Ti", "Ti", "Ti", "Ti", "Ti", "Ti", "Ti", "Ti", "Al", "Al", "Al", "Al", "Al", "Al", "Al", "Al", "Al", "Al", "Al", "Al", "Al", "Al", "Al"], "cartesian_positions_angstrom": [[-8.484, -6.613, -17.597], [-4.044, -9.295, -17.593], [-2.533, -6.619, -17.597], [-11.474, -11.994, -17.577], [-6.993, -3.928, -17.578], [-8.49, -1.259, -17.567], [-5.508, -6.622, -17.578], [-9.982, -3.927, -17.576], [-9.957, -9.297, -17.571], [-8.489, -11.98, -17.556], [-4.008, -3.929, -17.569], [-7.022, -9.293, -17.561], [-5.546, -12.001, -17.549], [-2.53, -1.235, -17.543], [-5.513, -1.247, -17.542], [-9.988, -5.72, -16.505], [-4.041, -11.093, -16.494], [-11.474, -8.398, -16.499], [-4.0, -5.738, -16.487], [-6.996, -5.7, -16.467], [-7.007, -0.357, -16.455], [-8.469, -3.053, -16.45], [-9.99, -11.079, -16.446], [-5.519, -3.054, -16.444], [-5.52, -8.383, -16.442], [-8.49, -8.39, -16.419], [-2.528, -3.044, -16.42], [-7.016, -11.065, -16.397], [-1.05, -0.356, -16.388], [-4.03, -0.35, -16.382], [-11.513, -10.168, -15.383], [-1.03, -2.155, -15.351], [-5.5, -10.182, -15.341], [-7.012, -7.467, -15.342], [-9.996, -7.476, -15.345], [-4.026, -2.169, -15.329], [-8.514, -4.849, -15.324], [-5.465, -4.855, -15.322], [-12.963, -12.841, -15.315], [-2.524, -4.853, -15.294], [-3.999, -7.517, -15.288], [-6.993, -2.148, -15.268], [-9.948, -12.798, -15.218], [-8.491, -10.289, -15.194], [-7.105, -12.824, -15.144], [-8.57, -11.922, -14.162], [-2.484, -1.469, -13.193], [-6.972, -4.157, -13.157], [-6.852, -9.04, -13.15], [-11.282, -8.654, -13.146], [-7.104, -0.403, -13.107], [-9.809, -5.756, -12.905], [-3.966, -5.574, -12.896], [-5.139, -11.673, -12.869], [-10.11, -11.331, -12.357], [-6.785, -6.93, -11.054], [-6.804, -2.254, -10.669], [-4.094, -11.274, -10.307], [-8.445, -11.245, -10.224], [-4.251, -6.593, -10.202], [-9.315, -6.615, -10.188], [-9.399, -2.24, -10.097], [-4.216, -2.257, -10.094], [-4.457, -9.12, -8.827], [-9.005, -9.126, -8.784], [-4.481, -13.386, -8.726], [-8.897, -13.377, -8.689], [-9.054, -4.395, -8.641], [-4.522, -4.404, -8.617], [-11.193, -8.946, -7.281], [-2.309, -4.486, -7.152], [-6.7, -8.907, -7.338], [-6.787, -4.477, -7.236], [-6.69, -0.002, -7.248], [-2.207, 0.026, -7.193], [-11.169, -11.169, -5.514], [-2.234, -6.702, -5.514], [-6.702, -11.169, -5.514], [-6.702, -6.702, -5.514], [-6.702, -2.234, -5.514], [-2.234, -2.234, -5.514], [-8.936, -11.169, -3.791], [-8.936, -6.702, -3.791], [-4.468, -11.169, -3.791], [-4.468, -6.702, -3.791], [-4.468, -2.234, -3.791], [-8.936, -2.234, -3.791], [-8.936, -8.936, -2.326], [-8.936, -4.468, -2.326], [-4.468, -8.936, -2.326], [-4.468, -4.468, -2.326], [-4.468, 0.0, -2.326], [0.0, 0.0, -2.326], [-11.169, -8.936, -0.862], [-2.234, -4.468, -0.862], [-6.702, -8.936, -0.862], [-6.702, -4.468, -0.862], [-6.702, 0.0, -0.862], [-2.234, 0.0, -0.862], [-11.169, -11.169, 0.862], [-2.234, -6.702, 0.862], [-6.702, -11.169, 0.862], [-6.702, -6.702, 0.862], [-6.702, -2.234, 0.862], [-2.234, -2.234, 0.862], [-8.936, -11.169, 2.586], [-8.936, -6.702, 2.586], [-4.468, -11.169, 2.586], [-4.468, -6.702, 2.586], [-4.468, -2.234, 2.586], [-8.936, -2.234, 2.586], [-8.936, -8.936, 4.05], [-8.936, -4.468, 4.05], [-4.468, -8.936, 4.05], [-4.468, -4.468, 4.05], [-4.468, 0.0, 4.05], [0.0, 0.0, 4.05], [-11.169, -8.936, 5.514], [-2.234, -4.468, 5.514], [-6.702, -8.936, 5.514], [-6.702, -4.468, 5.514], [-6.702, 0.0, 5.514], [-2.234, 0.0, 5.514], [-11.195, -11.176, 7.213], [-2.18, -6.705, 7.252], [-6.597, -11.173, 7.246], [-6.635, -6.714, 7.284], [-6.772, -2.214, 7.242], [-2.322, -2.239, 7.245], [-8.92, -10.794, 8.814], [-4.407, -11.505, 8.971], [-9.022, -2.047, 8.937], [-4.557, -2.307, 8.982], [-4.363, -6.653, 9.14], [-8.904, -6.89, 9.149], [-8.936, -13.241, 9.279], [-8.739, -4.406, 9.642], [-4.26, -9.137, 9.812], [-4.204, -6.295, 11.842], [-6.99, -4.608, 11.899], [-8.924, -7.201, 11.897], [-11.192, -9.4, 11.91], [-2.466, -3.697, 11.941], [-6.054, -9.313, 11.95], [-7.254, -0.844, 12.007], [-8.244, -12.757, 12.019], [-4.131, -8.22, 13.954], [-2.628, -5.55, 14.053], [-7.092, -2.849, 14.064], [-8.561, -5.55, 14.062], [-8.595, -10.897, 14.089], [-4.09, -2.869, 14.101], [-5.563, -0.148, 14.109], [-5.623, -5.558, 14.1], [-10.048, -8.188, 14.104], [-5.603, -10.937, 14.119], [-11.567, -10.936, 14.125], [-7.159, -8.2, 14.124], [-1.102, -2.837, 14.136], [-8.605, -0.155, 14.164], [-2.572, -0.188, 14.208], [-4.121, -10.008, 15.184], [-4.109, -4.651, 15.179], [-2.639, -7.335, 15.182], [-5.61, -7.336, 15.192], [-5.6, -1.952, 15.206], [-10.064, -4.637, 15.202], [-7.104, -9.999, 15.226], [-10.09, -10.006, 15.228], [-2.615, -1.986, 15.235], [-8.556, -1.945, 15.257], [-11.557, -12.699, 15.262], [-7.091, -4.643, 15.257], [-8.56, -12.67, 15.296], [-8.596, -7.298, 15.291], [-5.61, -12.674, 15.331], [-4.114, -6.438, 16.317], [-5.597, -9.101, 16.326], [-11.585, -9.099, 16.327], [-5.587, -3.746, 16.332], [-2.626, -3.763, 16.34], [-10.092, -6.415, 16.345], [-8.573, -3.753, 16.352], [-4.112, -1.083, 16.369], [-7.069, -1.073, 16.372], [-7.086, -6.426, 16.363], [-8.597, -9.115, 16.367], [-10.071, -11.782, 16.377], [-4.11, -11.778, 16.385], [-7.1, -11.763, 16.395], [-1.129, -1.085, 16.4], [-10.089, -8.198, 18.577], [-4.118, -8.196, 18.568], [-11.56, -10.862, 18.588], [-7.088, -8.206, 18.578], [-5.598, -10.853, 18.59], [-8.568, -0.166, 18.596], [-8.592, -10.866, 18.595], [-2.63, -0.17, 18.599], [-1.134, -2.867, 18.588], [-5.598, -0.168, 18.593], [-4.114, -2.857, 18.581], [-2.636, -5.53, 18.575], [-7.082, -2.855, 18.582], [-5.591, -5.524, 18.575], [-8.589, -5.521, 18.58], [-10.076, -6.43, 20.802], [-4.116, -6.43, 20.802], [-11.564, -9.106, 20.804], [-7.094, -6.43, 20.796], [-5.605, -9.105, 20.803], [-4.114, -11.786, 20.799], [-8.586, -9.105, 20.8], [-7.094, -11.787, 20.798], [-1.136, -1.07, 20.797], [-10.074, -11.787, 20.802], [-4.114, -1.07, 20.802], [-2.626, -3.753, 20.804], [-7.091, -1.07, 20.802], [-5.603, -3.752, 20.803], [-8.582, -3.752, 20.803], [-2.628, -7.324, 21.943], [-5.607, -7.323, 21.938], [-4.117, -10.003, 21.939], [-8.585, -7.324, 21.937], [-7.096, -10.002, 21.936], [-5.604, -12.683, 21.933], [-10.074, -10.002, 21.939], [-8.583, -12.683, 21.936], [-2.625, -1.963, 21.938], [-11.562, -12.684, 21.937], [-5.604, -1.963, 21.94], [-4.116, -4.646, 21.941], [-8.582, -1.963, 21.938], [-7.094, -4.645, 21.937], [-10.073, -4.645, 21.941], [-10.072, -8.223, 23.078], [-4.118, -8.223, 23.076], [-11.562, -10.901, 23.077], [-7.095, -8.222, 23.074], [-5.605, -10.9, 23.073], [-8.582, -0.176, 23.071], [-8.582, -10.9, 23.073], [-2.624, -0.175, 23.071], [-1.134, -2.86, 23.073], [-5.602, -0.176, 23.074], [-4.114, -2.86, 23.073], [-2.627, -5.544, 23.079], [-7.092, -2.86, 23.077], [-5.606, -5.544, 23.073], [-8.581, -5.544, 23.072], [-10.062, -6.447, 25.29], [-4.134, -6.454, 25.295], [-11.573, -9.134, 25.298], [-7.089, -6.453, 25.299], [-5.612, -9.13, 25.304], [-4.117, -11.788, 25.296], [-8.571, -9.131, 25.302], [-7.088, -11.789, 25.3], [-1.132, -1.068, 25.285], [-10.067, -11.79, 25.297], [-4.107, -1.075, 25.288], [-2.63, -3.76, 25.282], [-7.088, -1.073, 25.286], [-5.602, -3.77, 25.288], [-8.57, -3.772, 25.284]]}, "structure_relaxed_in_r2scan": {"lattice_angstrom": [[-8.936, 0.0, 0.0], [-4.468, -13.403, 0.0], [1.404, 3.77, 45.108]], "species": ["Ti", "Ti", "Ti", "Ti", "Ti", "Ti", "Ti", "Ti", "Ti", "Ti", "Ti", "Ti", "Ti", "Ti", "Ti", "N", "N", "N", "N", "N", "N", "N", "N", "N", "N", "N", "N", "N", "N", "N", "Ti", "Ti", "Ti", "Ti", "Ti", "Ti", "Ti", "Ti", "Ti", "Ti", "Ti", "Ti", "Ti", "Ti", "Ti", "N", "Te", "Te", "Te", "Te", "Te", "Cd", "Cd", "Cd", "Cd", "Cd", "Cd", "Te", "Te", "Te", "Te", "Te", "Te", "Zn", "Zn", "Zn", "Zn", "Zn", "Zn", "Te", "Te", "Te", "Te", "Te", "Te", "Cd", "Cd", "Cd", "Cd", "Cd", "Cd", "Te", "Te", "Te", "Te", "Te", "Te", "Zn", "Zn", "Zn", "Zn", "Zn", "Zn", "Te", "Te", "Te", "Te", "Te", "Te", "Cd", "Cd", "Cd", "Cd", "Cd", "Cd", "Te", "Te", "Te", "Te", "Te", "Te", "Zn", "Zn", "Zn", "Zn", "Zn", "Zn", "Te", "Te", "Te", "Te", "Te", "Te", "Cd", "Cd", "Cd", "Cd", "Cd", "Cd", "Te", "Te", "Te", "Te", "Te", "Te", "Zn", "Zn", "Zn", "Zn", "Te", "Zn", "Te", "Te", "Te", "Te", "Te", "Ti", "Ti", "Ti", "Ti", "Ti", "Ti", "Ti", "Ti", "Ti", "Ti", "Ti", "Ti", "Ti", "Ti", "Ti", "N", "N", "N", "N", "N", "N", "N", "N", "N", "N", "N", "N", "N", "N", "N", "Ti", "Ti", "Ti", "Ti", "Ti", "Ti", "Ti", "Ti", "Ti", "Ti", "Ti", "Ti", "Ti", "Ti", "Ti", "Al", "Al", "Al", "Al", "Al", "Al", "Al", "Al", "Al", "Al", "Al", "Al", "Al", "Al", "Al", "Ti", "Ti", "Ti", "Ti", "Ti", "Ti", "Ti", "Ti", "Ti", "Ti", "Ti", "Ti", "Ti", "Ti", "Ti", "N", "N", "N", "N", "N", "N", "N", "N", "N", "N", "N", "N", "N", "N", "N", "Ti", "Ti", "Ti", "Ti", "Ti", "Ti", "Ti", "Ti", "Ti", "Ti", "Ti", "Ti", "Ti", "Ti", "Ti", "Al", "Al", "Al", "Al", "Al", "Al", "Al", "Al", "Al", "Al", "Al", "Al", "Al", "Al", "Al"], "cartesian_positions_angstrom": [[-8.478, -6.61, -17.61], [-4.039, -9.301, -17.618], [-2.526, -6.632, -17.625], [-11.478, -11.997, -17.606], [-6.987, -3.938, -17.582], [-8.496, -1.271, -17.598], [-5.504, -6.631, -17.602], [-9.98, -3.935, -17.596], [-9.956, -9.297, -17.598], [-8.492, -11.985, -17.574], [-4.007, -3.94, -17.593], [-7.018, -9.293, -17.57], [-5.536, -12.014, -17.571], [-2.526, -1.252, -17.569], [-5.512, -1.257, -17.558], [-9.986, -5.735, -16.483], [-4.036, -11.114, -16.48], [-11.461, -8.404, -16.489], [-3.988, -5.751, -16.474], [-6.987, -5.702, -16.438], [-7.018, -0.357, -16.473], [-8.465, -3.062, -16.432], [-9.994, -11.085, -16.452], [-5.518, -3.06, -16.413], [-5.518, -8.391, -16.43], [-8.477, -8.384, -16.42], [-2.524, -3.037, -16.418], [-7.009, -11.076, -16.414], [-1.051, -0.38, -16.402], [-4.027, -0.371, -16.387], [-11.512, -10.171, -15.406], [-1.036, -2.153, -15.326], [-5.5, -10.191, -15.366], [-6.99, -7.473, -15.317], [-9.96, -7.484, -15.35], [-3.999, -2.168, -15.324], [-8.514, -4.861, -15.344], [-5.45, -4.87, -15.341], [-12.963, -12.872, -15.327], [-2.516, -4.847, -15.33], [-4.003, -7.517, -15.312], [-7.002, -2.141, -15.33], [-9.924, -12.792, -15.233], [-8.49, -10.294, -15.223], [-7.114, -12.828, -15.177], [-8.562, -11.93, -14.163], [-2.461, -1.424, -13.187], [-6.959, -4.09, -13.201], [-6.888, -9.077, -13.151], [-11.262, -8.686, -13.155], [-7.095, -0.388, -13.139], [-9.81, -5.7, -12.935], [-4.005, -5.608, -12.941], [-5.135, -11.672, -12.868], [-10.07, -11.338, -12.377], [-6.792, -6.943, -11.077], [-6.788, -2.227, -10.679], [-4.072, -11.282, -10.303], [-8.434, -11.254, -10.193], [-4.25, -6.59, -10.211], [-9.323, -6.604, -10.196], [-9.388, -2.243, -10.096], [-4.194, -2.256, -10.086], [-4.465, -9.13, -8.824], [-9.011, -9.136, -8.762], [-4.494, -13.39, -8.722], [-8.915, -13.388, -8.675], [-9.044, -4.397, -8.639], [-4.527, -4.402, -8.619], [-11.201, -8.947, -7.277], [-2.307, -4.487, -7.151], [-6.701, -8.912, -7.331], [-6.782, -4.48, -7.227], [-6.702, -0.003, -7.237], [-2.214, 0.025, -7.184], [-11.169, -11.169, -5.514], [-2.234, -6.702, -5.514], [-6.702, -11.169, -5.514], [-6.702, -6.702, -5.514], [-6.702, -2.234, -5.514], [-2.234, -2.234, -5.514], [-8.936, -11.169, -3.791], [-8.936, -6.702, -3.791], [-4.468, -11.169, -3.791], [-4.468, -6.702, -3.791], [-4.468, -2.234, -3.791], [-8.936, -2.234, -3.791], [-8.936, -8.936, -2.326], [-8.936, -4.468, -2.326], [-4.468, -8.936, -2.326], [-4.468, -4.468, -2.326], [-4.468, 0.0, -2.326], [0.0, 0.0, -2.326], [-11.169, -8.936, -0.862], [-2.234, -4.468, -0.862], [-6.702, -8.936, -0.862], [-6.702, -4.468, -0.862], [-6.702, 0.0, -0.862], [-2.234, 0.0, -0.862], [-11.169, -11.169, 0.862], [-2.234, -6.702, 0.862], [-6.702, -11.169, 0.862], [-6.702, -6.702, 0.862], [-6.702, -2.234, 0.862], [-2.234, -2.234, 0.862], [-8.936, -11.169, 2.586], [-8.936, -6.702, 2.586], [-4.468, -11.169, 2.586], [-4.468, -6.702, 2.586], [-4.468, -2.234, 2.586], [-8.936, -2.234, 2.586], [-8.936, -8.936, 4.05], [-8.936, -4.468, 4.05], [-4.468, -8.936, 4.05], [-4.468, -4.468, 4.05], [-4.468, 0.0, 4.05], [0.0, 0.0, 4.05], [-11.169, -8.936, 5.514], [-2.234, -4.468, 5.514], [-6.702, -8.936, 5.514], [-6.702, -4.468, 5.514], [-6.702, 0.0, 5.514], [-2.234, 0.0, 5.514], [-11.204, -11.176, 7.204], [-2.182, -6.707, 7.255], [-6.608, -11.173, 7.241], [-6.654, -6.714, 7.279], [-6.781, -2.212, 7.236], [-2.332, -2.238, 7.24], [-8.931, -10.806, 8.807], [-4.413, -11.496, 8.967], [-9.027, -2.034, 8.936], [-4.566, -2.314, 8.974], [-4.378, -6.655, 9.132], [-8.907, -6.87, 9.154], [-8.935, -13.248, 9.308], [-8.747, -4.392, 9.66], [-4.265, -9.132, 9.81], [-4.234, -6.276, 11.841], [-6.975, -4.586, 11.915], [-8.906, -7.257, 11.9], [-11.192, -9.353, 11.918], [-2.506, -3.734, 11.929], [-6.061, -9.29, 11.956], [-7.219, -0.843, 12.008], [-8.213, -12.723, 12.026], [-4.134, -8.217, 13.978], [-2.611, -5.541, 14.055], [-7.088, -2.846, 14.083], [-8.547, -5.561, 14.076], [-8.605, -10.871, 14.039], [-4.089, -2.876, 14.092], [-5.555, -0.159, 14.121], [-5.628, -5.553, 14.107], [-10.036, -8.185, 14.115], [-5.595, -10.946, 14.106], [-11.572, -10.948, 14.104], [-7.16, -8.188, 14.126], [-1.109, -2.854, 14.11], [-8.598, -0.149, 14.154], [-2.59, -0.206, 14.207], [-4.111, -10.004, 15.162], [-4.106, -4.646, 15.169], [-2.628, -7.334, 15.155], [-5.613, -7.326, 15.18], [-5.594, -1.954, 15.195], [-10.05, -4.633, 15.179], [-7.088, -9.995, 15.199], [-10.094, -10.002, 15.2], [-2.612, -2.005, 15.23], [-8.55, -1.947, 15.231], [-11.549, -12.709, 15.244], [-7.088, -4.651, 15.247], [-8.552, -12.658, 15.273], [-8.588, -7.295, 15.285], [-5.614, -12.679, 15.286], [-4.104, -6.437, 16.33], [-5.586, -9.094, 16.333], [-11.578, -9.09, 16.334], [-5.584, -3.744, 16.358], [-2.62, -3.765, 16.357], [-10.086, -6.414, 16.355], [-8.57, -3.756, 16.365], [-4.109, -1.08, 16.392], [-7.064, -1.075, 16.365], [-7.081, -6.426, 16.392], [-8.589, -9.117, 16.378], [-10.065, -11.774, 16.379], [-4.106, -11.777, 16.383], [-7.088, -11.763, 16.39], [-1.127, -1.08, 16.399], [-10.08, -8.178, 18.575], [-4.114, -8.177, 18.573], [-11.548, -10.842, 18.582], [-7.083, -8.196, 18.579], [-5.595, -10.839, 18.587], [-8.567, -0.139, 18.592], [-8.584, -10.859, 18.591], [-2.623, -0.132, 18.593], [-1.132, -2.846, 18.589], [-5.588, -0.133, 18.588], [-4.104, -2.827, 18.588], [-2.631, -5.514, 18.583], [-7.079, -2.835, 18.583], [-5.586, -5.502, 18.58], [-8.584, -5.504, 18.582], [-10.066, -6.43, 20.794], [-4.111, -6.43, 20.796], [-11.556, -9.108, 20.793], [-7.087, -6.428, 20.784], [-5.599, -9.105, 20.793], [-4.107, -11.786, 20.794], [-8.58, -9.107, 20.784], [-7.088, -11.786, 20.792], [-1.13, -1.068, 20.794], [-10.067, -11.786, 20.789], [-4.107, -1.066, 20.79], [-2.619, -3.75, 20.796], [-7.083, -1.069, 20.793], [-5.596, -3.749, 20.793], [-8.574, -3.75, 20.79], [-2.621, -7.322, 21.942], [-5.6, -7.321, 21.944], [-4.11, -10.002, 21.941], [-8.579, -7.322, 21.941], [-7.09, -9.999, 21.94], [-5.598, -12.682, 21.939], [-10.067, -9.999, 21.942], [-8.576, -12.681, 21.939], [-2.619, -1.958, 21.941], [-11.554, -12.682, 21.94], [-5.596, -1.958, 21.942], [-4.108, -4.642, 21.943], [-8.574, -1.959, 21.939], [-7.087, -4.64, 21.94], [-10.066, -4.642, 21.942], [-10.069, -8.215, 23.094], [-4.11, -8.219, 23.089], [-11.556, -10.895, 23.094], [-7.092, -8.213, 23.08], [-5.6, -10.896, 23.086], [-8.576, -0.168, 23.087], [-8.579, -10.894, 23.086], [-2.619, -0.168, 23.09], [-1.128, -2.852, 23.087], [-5.596, -0.167, 23.088], [-4.109, -2.85, 23.088], [-2.621, -5.535, 23.092], [-7.086, -2.85, 23.088], [-5.599, -5.534, 23.084], [-8.577, -5.534, 23.087], [-10.059, -6.451, 25.298], [-4.124, -6.468, 25.301], [-11.571, -9.148, 25.303], [-7.082, -6.46, 25.301], [-5.605, -9.143, 25.304], [-4.119, -11.818, 25.298], [-8.574, -9.146, 25.305], [-7.083, -11.818, 25.306], [-1.125, -1.093, 25.29], [-10.061, -11.811, 25.303], [-4.103, -1.097, 25.296], [-2.619, -3.776, 25.287], [-7.088, -1.088, 25.294], [-5.595, -3.784, 25.299], [-8.565, -3.78, 25.29]]}}, {"contact_face": "(0001)", "contact_strains_percent": [3.5, -5.7], "area_angstrom2": 119.8, "formula": "Al48Cd24N64Te56Ti128Zn23", "electron_barrier_eV": 0.66, "hole_barrier_eV": 0.82, "interface_energy_J_per_m2": -0.56, "k_mesh": [4, 2, 1], "largest_force_eV_per_angstrom": 0.092, "relaxation_settled": true, "thickest_mixed_layer_angstrom": 0.0, "contact_atoms": 240, "contact_atoms_over_3.6_angstrom_from_the_semiconductors": 199, "structure_from_the_learned_potential": {"lattice_angstrom": [[4.468, 8.936, 0.0], [-8.936, 8.936, 0.0], [0.884, 3.455, 52.681]], "species": ["Ti", "Ti", "Ti", "Ti", "Ti", "Ti", "Ti", "Ti", "Ti", "Ti", "Ti", "Ti", "Ti", "Ti", "Ti", "Ti", "N", "N", "N", "N", "N", "N", "N", "N", "N", "N", "N", "N", "N", "N", "N", "N", "Ti", "Ti", "Ti", "Ti", "Ti", "Ti", "Ti", "Ti", "Ti", "Ti", "Ti", "Ti", "Ti", "Ti", "Ti", "Ti", "Te", "Te", "Te", "Te", "Te", "Te", "Te", "Cd", "Cd", "Cd", "Cd", "Cd", "Cd", "Te", "Te", "Te", "Te", "Te", "Te", "Zn", "Zn", "Zn", "Zn", "Zn", "Zn", "Te", "Te", "Te", "Te", "Te", "Te", "Cd", "Cd", "Cd", "Cd", "Cd", "Cd", "Te", "Te", "Te", "Te", "Te", "Te", "Zn", "Zn", "Zn", "Zn", "Zn", "Zn", "Te", "Te", "Te", "Te", "Te", "Te", "Cd", "Cd", "Cd", "Cd", "Cd", "Cd", "Te", "Te", "Te", "Te", "Te", "Te", "Zn", "Zn", "Zn", "Zn", "Zn", "Zn", "Te", "Te", "Te", "Te", "Te", "Te", "Cd", "Cd", "Cd", "Cd", "Cd", "Cd", "Te", "Te", "Te", "Te", "Te", "Te", "Zn", "Zn", "Zn", "Zn", "Te", "Te", "Te", "Te", "Zn", "Te", "Te", "Te", "Ti", "Ti", "Ti", "Ti", "Ti", "Ti", "Ti", "Ti", "Ti", "Ti", "Ti", "Ti", "Ti", "Ti", "Ti", "Ti", "N", "N", "N", "N", "N", "N", "N", "N", "N", "N", "N", "N", "N", "N", "N", "N", "Ti", "Ti", "Ti", "Ti", "Ti", "Ti", "Ti", "Ti", "Ti", "Ti", "Ti", "Ti", "Ti", "Ti", "Ti", "Ti", "Al", "Al", "Al", "Al", "Al", "Al", "Al", "Al", "Al", "Al", "Al", "Al", "Al", "Al", "Al", "Al", "Ti", "Ti", "Ti", "Ti", "Ti", "Ti", "Ti", "Ti", "Ti", "Ti", "Ti", "Ti", "Ti", "Ti", "Ti", "Ti", "N", "N", "N", "N", "N", "N", "N", "N", "N", "N", "N", "N", "N", "N", "N", "N", "Ti", "Ti", "Ti", "Ti", "Ti", "Ti", "Ti", "Ti", "Ti", "Ti", "Ti", "Ti", "Ti", "Ti", "Ti", "Ti", "Al", "Al", "Al", "Al", "Al", "Al", "Al", "Al", "Al", "Al", "Al", "Al", "Al", "Al", "Al", "Al", "Ti", "Ti", "Ti", "Ti", "Ti", "Ti", "Ti", "Ti", "Ti", "Ti", "Ti", "Ti", "Ti", "Ti", "Ti", "Ti", "N", "N", "N", "N", "N", "N", "N", "N", "N", "N", "N", "N", "N", "N", "N", "N", "Ti", "Ti", "Ti", "Ti", "Ti", "Ti", "Ti", "Ti", "Ti", "Ti", "Ti", "Ti", "Ti", "Ti", "Ti", "Ti", "Al", "Al", "Al", "Al", "Al", "Al", "Al", "Al", "Al", "Al", "Al", "Al", "Al", "Al", "Al", "Al"], "cartesian_positions_angstrom": [[0.223, 4.852, -18.053], [-5.87, 12.659, -18.042], [2.781, 6.541, -18.025], [-0.016, 7.656, -18.028], [-2.799, 8.785, -18.012], [-5.595, 9.876, -18.01], [0.507, 2.017, -18.012], [-0.289, 10.458, -17.998], [-2.545, 5.981, -17.992], [-2.259, 3.176, -17.986], [2.509, 9.304, -17.985], [-5.329, 7.091, -17.964], [-8.119, 8.202, -17.969], [-3.082, 11.582, -17.959], [-3.364, 14.34, -17.952], [-0.584, 13.252, -17.948], [1.254, 3.534, -16.955], [1.0, 6.34, -16.911], [-5.138, 14.138, -16.858], [-1.761, 7.482, -16.855], [0.78, 9.135, -16.853], [-1.502, 4.683, -16.852], [-4.842, 11.38, -16.843], [0.461, 11.954, -16.829], [-4.53, 8.599, -16.829], [-2.016, 10.275, -16.825], [-7.359, 9.685, -16.814], [-4.294, 5.791, -16.8], [-1.223, 1.856, -16.804], [-2.6, 15.845, -16.79], [3.538, 8.006, -16.789], [-2.334, 13.062, -16.753], [1.989, 5.01, -15.823], [-6.668, 11.214, -15.735], [-0.956, 8.955, -15.72], [-3.767, 10.078, -15.671], [-0.45, 3.361, -15.686], [-3.508, 7.287, -15.671], [-4.384, 15.619, -15.67], [1.468, 10.628, -15.669], [-0.728, 6.172, -15.672], [-6.258, 8.434, -15.653], [1.766, 7.782, -15.636], [-1.263, 11.768, -15.582], [-3.223, 4.496, -15.57], [-1.576, 14.57, -15.518], [-0.187, 0.56, -15.517], [-4.156, 12.841, -15.488], [-5.335, 10.556, -13.563], [-5.85, 14.473, -13.562], [-7.679, 7.879, -13.513], [-2.309, 8.715, -13.495], [-1.254, 4.738, -13.426], [2.32, 9.294, -13.423], [-2.428, 12.953, -13.295], [-4.142, 6.17, -13.146], [0.541, 11.743, -13.152], [0.574, 2.282, -13.119], [2.144, 7.11, -11.303], [-2.375, 15.155, -11.24], [-2.341, 10.882, -11.028], [-0.07, 2.259, -10.356], [0.278, 11.154, -10.327], [-4.292, 6.636, -10.305], [-0.332, 6.764, -10.292], [-4.834, 11.196, -10.068], [-4.572, 15.619, -9.722], [-0.014, 4.479, -8.916], [0.096, 13.345, -8.774], [0.086, 0.233, -8.712], [0.066, 8.818, -8.715], [-4.466, 8.98, -8.701], [-4.523, 13.226, -8.425], [-2.148, 13.39, -7.249], [-6.666, 8.924, -7.211], [2.091, 4.464, -7.194], [2.271, 8.963, -7.247], [-2.192, 4.464, -7.272], [-2.21, 8.946, -7.274], [-2.234, 11.169, -5.514], [-6.702, 6.702, -5.514], [-6.702, 11.169, -5.514], [2.234, 6.702, -5.514], [-2.234, 2.234, -5.514], [-2.234, 6.702, -5.514], [0.0, 11.169, -3.791], [-4.468, 6.702, -3.791], [-4.468, 11.169, -3.791], [-4.468, 15.637, -3.791], [0.0, 2.234, -3.791], [0.0, 6.702, -3.791], [-4.468, 4.468, -2.326], [-4.468, 8.936, -2.326], [-4.468, 13.403, -2.326], [0.0, 0.0, -2.326], [0.0, 4.468, -2.326], [0.0, 8.936, -2.326], [-2.234, 13.403, -0.862], [-6.702, 8.936, -0.862], [2.234, 4.468, -0.862], [2.234, 8.936, -0.862], [-2.234, 4.468, -0.862], [-2.234, 8.936, -0.862], [-2.234, 11.169, 0.862], [-6.702, 6.702, 0.862], [-6.702, 11.169, 0.862], [2.234, 6.702, 0.862], [-2.234, 2.234, 0.862], [-2.234, 6.702, 0.862], [0.0, 11.169, 2.586], [-4.468, 6.702, 2.586], [-4.468, 11.169, 2.586], [-4.468, 15.637, 2.586], [0.0, 2.234, 2.586], [0.0, 6.702, 2.586], [-4.468, 4.468, 4.05], [-4.468, 8.936, 4.05], [-4.468, 13.403, 4.05], [0.0, 0.0, 4.05], [0.0, 4.468, 4.05], [0.0, 8.936, 4.05], [-2.234, 13.403, 5.514], [-6.702, 8.936, 5.514], [2.234, 4.468, 5.514], [2.234, 8.936, 5.514], [-2.234, 4.468, 5.514], [-2.234, 8.936, 5.514], [-2.077, 11.156, 7.25], [-6.85, 6.709, 7.218], [-6.63, 11.153, 7.24], [2.062, 6.718, 7.272], [-2.135, 2.246, 7.21], [-2.251, 6.694, 7.25], [-4.601, 7.032, 8.805], [0.099, 1.892, 8.904], [0.132, 11.132, 8.976], [-0.083, 6.79, 9.1], [-4.34, 10.952, 9.13], [-4.611, 15.823, 9.169], [-0.071, 4.319, 9.434], [-0.223, 13.559, 9.441], [-4.721, 13.37, 9.658], [-4.306, 10.737, 11.94], [-6.311, 13.217, 11.974], [-1.582, 13.558, 11.978], [2.0, 9.418, 11.983], [-6.87, 8.898, 11.99], [-4.914, 16.076, 11.992], [-1.495, 9.629, 12.02], [-3.152, 6.631, 12.034], [-1.023, 3.839, 12.055], [-1.822, 2.305, 14.117], [-4.866, 6.225, 14.119], [0.762, 4.035, 14.121], [-0.14, 12.391, 14.14], [0.196, 9.623, 14.145], [-5.146, 9.062, 14.148], [-3.203, 16.302, 14.166], [-2.67, 10.744, 14.169], [-7.934, 10.196, 14.175], [-5.398, 11.874, 14.181], [-2.081, 5.179, 14.171], [0.467, 6.825, 14.187], [-2.314, 7.949, 14.194], [-5.666, 14.642, 14.212], [2.99, 8.467, 14.234], [-2.94, 13.531, 14.24], [-2.831, 3.655, 15.303], [-6.182, 10.352, 15.312], [-0.316, 5.34, 15.32], [-5.892, 7.557, 15.318], [-0.056, 2.558, 15.33], [-0.878, 10.918, 15.334], [-3.383, 9.25, 15.333], [-0.577, 8.125, 15.338], [-8.664, 8.692, 15.348], [-1.166, 13.694, 15.359], [2.194, 7.001, 15.367], [-3.12, 6.457, 15.366], [1.927, 9.792, 15.387], [-3.679, 12.04, 15.4], [-6.456, 13.153, 15.4], [-3.948, 14.831, 15.415], [-1.084, 3.848, 16.486], [-3.879, 4.951, 16.499], [-4.156, 7.754, 16.499], [-6.932, 8.863, 16.503], [0.874, 11.114, 16.502], [-7.221, 11.65, 16.505], [-1.632, 9.428, 16.511], [-0.785, 1.061, 16.514], [1.425, 5.519, 16.517], [-4.437, 10.532, 16.521], [-1.351, 6.638, 16.516], [1.153, 8.308, 16.524], [-2.184, 15.021, 16.524], [-1.912, 12.209, 16.53], [-4.983, 16.14, 16.548], [-4.714, 13.334, 16.553], [0.098, 9.62, 18.759], [-2.137, 5.147, 18.755], [-0.175, 12.408, 18.762], [-2.416, 7.94, 18.758], [-4.919, 6.265, 18.759], [-2.961, 13.525, 18.771], [-2.694, 10.728, 18.764], [-5.207, 9.052, 18.763], [-3.24, 16.322, 18.768], [-5.495, 11.839, 18.769], [-7.993, 10.173, 18.761], [2.892, 8.508, 18.771], [-5.774, 14.645, 18.774], [0.652, 4.027, 18.756], [-1.853, 2.362, 18.754], [0.372, 6.822, 18.766], [-1.643, 9.428, 21.009], [-3.877, 4.961, 21.01], [-1.922, 12.22, 21.01], [-4.156, 7.753, 21.01], [-2.2, 15.014, 21.011], [-4.715, 13.338, 21.01], [-4.436, 10.545, 21.011], [-6.948, 8.872, 21.012], [-4.994, 16.132, 21.01], [-7.23, 11.663, 21.011], [-0.805, 1.054, 21.01], [1.148, 8.312, 21.01], [1.426, 5.519, 21.011], [-1.086, 3.845, 21.008], [0.871, 11.104, 21.009], [-1.366, 6.636, 21.009], [-0.879, 10.92, 22.182], [-3.114, 6.453, 22.183], [-1.159, 13.713, 22.183], [-3.393, 9.245, 22.183], [-5.906, 7.57, 22.184], [-3.951, 14.83, 22.183], [-3.672, 12.037, 22.183], [-6.186, 10.363, 22.184], [-4.231, 17.624, 22.183], [-6.465, 13.155, 22.184], [-0.043, 2.545, 22.183], [1.912, 9.804, 22.182], [2.191, 7.012, 22.183], [-0.323, 5.336, 22.183], [-2.835, 3.661, 22.182], [-0.601, 8.128, 22.182], [0.162, 9.618, 23.359], [-2.072, 5.15, 23.359], [-0.117, 12.41, 23.359], [-2.351, 7.943, 23.359], [-4.864, 6.267, 23.36], [-2.909, 13.527, 23.359], [-2.629, 10.735, 23.359], [-5.143, 9.06, 23.36], [-3.189, 16.32, 23.36], [-5.422, 11.852, 23.36], [-7.936, 10.177, 23.36], [2.954, 8.502, 23.359], [-5.702, 14.645, 23.359], [0.72, 4.034, 23.36], [-1.792, 2.358, 23.359], [0.441, 6.826, 23.359], [-1.575, 9.434, 25.599], [-3.81, 4.965, 25.599], [-1.854, 12.226, 25.599], [-4.088, 7.758, 25.599], [-2.134, 15.018, 25.6], [-4.646, 13.343, 25.6], [-4.367, 10.55, 25.599], [-6.88, 8.874, 25.599], [-4.926, 16.135, 25.6], [-7.159, 11.667, 25.599], [-0.738, 1.056, 25.599], [1.218, 8.316, 25.599], [1.497, 5.524, 25.599], [-1.017, 3.849, 25.599], [0.938, 11.109, 25.599], [-1.296, 6.641, 25.599], [0.161, 9.615, 27.844], [-2.074, 5.148, 27.842], [-0.118, 12.408, 27.844], [-2.353, 7.94, 27.843], [-4.865, 6.264, 27.844], [-2.91, 13.523, 27.845], [-2.631, 10.732, 27.844], [-5.144, 9.056, 27.843], [-3.189, 16.316, 27.844], [-5.422, 11.848, 27.843], [-7.936, 10.172, 27.842], [2.954, 8.497, 27.844], [-5.702, 14.64, 27.844], [0.72, 4.03, 27.842], [-1.794, 2.354, 27.842], [0.44, 6.823, 27.843], [-0.883, 10.918, 29.016], [-3.117, 6.452, 29.015], [-1.16, 13.711, 29.017], [-3.396, 9.243, 29.016], [-5.907, 7.568, 29.016], [-3.952, 14.826, 29.017], [-3.674, 12.034, 29.017], [-6.186, 10.359, 29.015], [-4.231, 17.619, 29.016], [-6.466, 13.151, 29.015], [-0.043, 2.541, 29.013], [1.911, 9.801, 29.016], [2.19, 7.008, 29.016], [-0.324, 5.334, 29.013], [-2.837, 3.66, 29.015], [-0.604, 8.126, 29.015], [-1.649, 9.427, 30.191], [-3.877, 4.963, 30.192], [-1.924, 12.221, 30.194], [-4.159, 7.754, 30.194], [-2.2, 15.013, 30.192], [-4.715, 13.334, 30.192], [-4.437, 10.543, 30.194], [-6.947, 8.869, 30.192], [-4.992, 16.127, 30.192], [-7.228, 11.659, 30.19], [-0.804, 1.051, 30.189], [1.146, 8.31, 30.19], [1.426, 5.516, 30.189], [-1.085, 3.844, 30.187], [0.869, 11.104, 30.189], [-1.369, 6.636, 30.19], [0.07, 9.62, 32.418], [-2.133, 5.149, 32.436], [-0.185, 12.421, 32.425], [-2.431, 7.941, 32.445], [-4.932, 6.278, 32.447], [-2.974, 13.536, 32.437], [-2.71, 10.735, 32.438], [-5.213, 9.058, 32.453], [-3.232, 16.322, 32.439], [-5.498, 11.841, 32.441], [-7.989, 10.17, 32.44], [2.889, 8.499, 32.415], [-5.776, 14.627, 32.422], [0.648, 4.012, 32.429], [-1.853, 2.36, 32.422], [0.349, 6.806, 32.422]]}, "structure_relaxed_in_r2scan": {"lattice_angstrom": [[4.468, 8.936, 0.0], [-8.936, 8.936, 0.0], [0.903, 3.453, 52.718]], "species": ["Ti", "Ti", "Ti", "Ti", "Ti", "Ti", "Ti", "Ti", "Ti", "Ti", "Ti", "Ti", "Ti", "Ti", "Ti", "Ti", "N", "N", "N", "N", "N", "N", "N", "N", "N", "N", "N", "N", "N", "N", "N", "N", "Ti", "Ti", "Ti", "Ti", "Ti", "Ti", "Ti", "Ti", "Ti", "Ti", "Ti", "Ti", "Ti", "Ti", "Ti", "Ti", "Te", "Te", "Te", "Te", "Te", "Te", "Te", "Cd", "Cd", "Cd", "Cd", "Cd", "Cd", "Te", "Te", "Te", "Te", "Te", "Te", "Zn", "Zn", "Zn", "Zn", "Zn", "Zn", "Te", "Te", "Te", "Te", "Te", "Te", "Cd", "Cd", "Cd", "Cd", "Cd", "Cd", "Te", "Te", "Te", "Te", "Te", "Te", "Zn", "Zn", "Zn", "Zn", "Zn", "Zn", "Te", "Te", "Te", "Te", "Te", "Te", "Cd", "Cd", "Cd", "Cd", "Cd", "Cd", "Te", "Te", "Te", "Te", "Te", "Te", "Zn", "Zn", "Zn", "Zn", "Zn", "Zn", "Te", "Te", "Te", "Te", "Te", "Te", "Cd", "Cd", "Cd", "Cd", "Cd", "Cd", "Te", "Te", "Te", "Te", "Te", "Te", "Zn", "Zn", "Zn", "Zn", "Te", "Te", "Te", "Te", "Zn", "Te", "Te", "Te", "Ti", "Ti", "Ti", "Ti", "Ti", "Ti", "Ti", "Ti", "Ti", "Ti", "Ti", "Ti", "Ti", "Ti", "Ti", "Ti", "N", "N", "N", "N", "N", "N", "N", "N", "N", "N", "N", "N", "N", "N", "N", "N", "Ti", "Ti", "Ti", "Ti", "Ti", "Ti", "Ti", "Ti", "Ti", "Ti", "Ti", "Ti", "Ti", "Ti", "Ti", "Ti", "Al", "Al", "Al", "Al", "Al", "Al", "Al", "Al", "Al", "Al", "Al", "Al", "Al", "Al", "Al", "Al", "Ti", "Ti", "Ti", "Ti", "Ti", "Ti", "Ti", "Ti", "Ti", "Ti", "Ti", "Ti", "Ti", "Ti", "Ti", "Ti", "N", "N", "N", "N", "N", "N", "N", "N", "N", "N", "N", "N", "N", "N", "N", "N", "Ti", "Ti", "Ti", "Ti", "Ti", "Ti", "Ti", "Ti", "Ti", "Ti", "Ti", "Ti", "Ti", "Ti", "Ti", "Ti", "Al", "Al", "Al", "Al", "Al", "Al", "Al", "Al", "Al", "Al", "Al", "Al", "Al", "Al", "Al", "Al", "Ti", "Ti", "Ti", "Ti", "Ti", "Ti", "Ti", "Ti", "Ti", "Ti", "Ti", "Ti", "Ti", "Ti", "Ti", "Ti", "N", "N", "N", "N", "N", "N", "N", "N", "N", "N", "N", "N", "N", "N", "N", "N", "Ti", "Ti", "Ti", "Ti", "Ti", "Ti", "Ti", "Ti", "Ti", "Ti", "Ti", "Ti", "Ti", "Ti", "Ti", "Ti", "Al", "Al", "Al", "Al", "Al", "Al", "Al", "Al", "Al", "Al", "Al", "Al", "Al", "Al", "Al", "Al"], "cartesian_positions_angstrom": [[0.23, 4.863, -18.058], [-5.87, 12.659, -18.036], [2.785, 6.546, -18.035], [-0.02, 7.662, -18.026], [-2.799, 8.785, -18.018], [-5.593, 9.88, -18.015], [0.515, 2.023, -18.008], [-0.282, 10.454, -18.004], [-2.543, 5.985, -18.011], [-2.262, 3.181, -18.0], [2.505, 9.316, -17.98], [-5.329, 7.098, -17.98], [-8.121, 8.208, -17.977], [-3.086, 11.583, -17.972], [-3.364, 14.346, -17.965], [-0.588, 13.256, -17.963], [1.245, 3.539, -16.936], [0.994, 6.341, -16.897], [-5.14, 14.14, -16.862], [-1.773, 7.484, -16.833], [0.779, 9.141, -16.833], [-1.513, 4.689, -16.847], [-4.841, 11.384, -16.836], [0.458, 11.957, -16.824], [-4.531, 8.602, -16.824], [-2.018, 10.278, -16.822], [-7.357, 9.691, -16.797], [-4.291, 5.792, -16.801], [-1.234, 1.869, -16.794], [-2.596, 15.841, -16.803], [3.52, 8.005, -16.768], [-2.328, 13.065, -16.756], [1.995, 5.008, -15.816], [-6.649, 11.231, -15.72], [-0.958, 8.963, -15.701], [-3.77, 10.091, -15.685], [-0.463, 3.382, -15.699], [-3.512, 7.291, -15.685], [-4.361, 15.603, -15.685], [1.472, 10.632, -15.668], [-0.734, 6.18, -15.654], [-6.267, 8.42, -15.669], [1.76, 7.786, -15.673], [-1.265, 11.765, -15.612], [-3.242, 4.501, -15.608], [-1.57, 14.574, -15.528], [-0.185, 0.564, -15.564], [-4.121, 12.856, -15.507], [-5.345, 10.449, -13.554], [-5.865, 14.432, -13.561], [-7.7, 7.888, -13.514], [-2.295, 8.659, -13.477], [-1.323, 4.7, -13.429], [2.348, 9.313, -13.431], [-2.421, 12.949, -13.307], [-4.183, 6.183, -13.184], [0.512, 11.731, -13.188], [0.603, 2.313, -13.157], [2.141, 7.111, -11.347], [-2.367, 15.16, -11.248], [-2.333, 10.861, -11.023], [-0.083, 2.273, -10.36], [0.282, 11.14, -10.31], [-4.296, 6.651, -10.286], [-0.314, 6.764, -10.266], [-4.834, 11.195, -10.067], [-4.575, 15.625, -9.728], [0.002, 4.48, -8.906], [0.091, 13.348, -8.776], [0.104, 0.244, -8.72], [0.078, 8.815, -8.693], [-4.462, 8.989, -8.688], [-4.509, 13.224, -8.43], [-2.144, 13.391, -7.242], [-6.661, 8.926, -7.201], [2.108, 4.462, -7.188], [2.289, 8.961, -7.238], [-2.19, 4.464, -7.267], [-2.203, 8.947, -7.261], [-2.234, 11.169, -5.514], [-6.702, 6.702, -5.514], [-6.702, 11.169, -5.514], [2.234, 6.702, -5.514], [-2.234, 2.234, -5.514], [-2.234, 6.702, -5.514], [0.0, 11.169, -3.791], [-4.468, 6.702, -3.791], [-4.468, 11.169, -3.791], [-4.468, 15.637, -3.791], [0.0, 2.234, -3.791], [0.0, 6.702, -3.791], [-4.468, 4.468, -2.326], [-4.468, 8.936, -2.326], [-4.468, 13.403, -2.326], [0.0, 0.0, -2.326], [0.0, 4.468, -2.326], [0.0, 8.936, -2.326], [-2.234, 13.403, -0.862], [-6.702, 8.936, -0.862], [2.234, 4.468, -0.862], [2.234, 8.936, -0.862], [-2.234, 4.468, -0.862], [-2.234, 8.936, -0.862], [-2.234, 11.169, 0.862], [-6.702, 6.702, 0.862], [-6.702, 11.169, 0.862], [2.234, 6.702, 0.862], [-2.234, 2.234, 0.862], [-2.234, 6.702, 0.862], [0.0, 11.169, 2.586], [-4.468, 6.702, 2.586], [-4.468, 11.169, 2.586], [-4.468, 15.637, 2.586], [0.0, 2.234, 2.586], [0.0, 6.702, 2.586], [-4.468, 4.468, 4.05], [-4.468, 8.936, 4.05], [-4.468, 13.403, 4.05], [0.0, 0.0, 4.05], [0.0, 4.468, 4.05], [0.0, 8.936, 4.05], [-2.234, 13.403, 5.514], [-6.702, 8.936, 5.514], [2.234, 4.468, 5.514], [2.234, 8.936, 5.514], [-2.234, 4.468, 5.514], [-2.234, 8.936, 5.514], [-2.067, 11.161, 7.246], [-6.836, 6.707, 7.214], [-6.638, 11.158, 7.233], [2.068, 6.716, 7.272], [-2.127, 2.248, 7.211], [-2.259, 6.69, 7.248], [-4.596, 7.012, 8.806], [0.106, 1.905, 8.901], [0.141, 11.115, 8.968], [-0.083, 6.803, 9.084], [-4.333, 10.962, 9.108], [-4.599, 15.814, 9.149], [-0.049, 4.333, 9.481], [-0.222, 13.537, 9.467], [-4.726, 13.372, 9.668], [-4.311, 10.772, 11.906], [-6.352, 13.227, 11.943], [-1.589, 13.497, 11.99], [1.988, 9.411, 11.975], [-6.858, 8.923, 11.959], [-4.913, 16.073, 11.976], [-1.522, 9.554, 11.99], [-3.17, 6.618, 12.047], [-1.067, 3.825, 12.032], [-1.816, 2.314, 14.139], [-4.837, 6.208, 14.144], [0.752, 4.045, 14.105], [-0.12, 12.398, 14.169], [0.186, 9.629, 14.136], [-5.146, 9.041, 14.135], [-3.175, 16.301, 14.141], [-2.648, 10.763, 14.123], [-7.926, 10.183, 14.177], [-5.41, 11.856, 14.161], [-2.072, 5.179, 14.175], [0.476, 6.841, 14.156], [-2.309, 7.942, 14.201], [-5.678, 14.651, 14.197], [2.983, 8.481, 14.219], [-2.944, 13.525, 14.234], [-2.828, 3.652, 15.307], [-6.186, 10.351, 15.297], [-0.304, 5.348, 15.305], [-5.887, 7.556, 15.296], [-0.053, 2.556, 15.302], [-0.874, 10.924, 15.319], [-3.382, 9.252, 15.295], [-0.567, 8.125, 15.332], [-8.659, 8.692, 15.325], [-1.162, 13.69, 15.355], [2.174, 7.0, 15.338], [-3.114, 6.454, 15.369], [1.932, 9.79, 15.366], [-3.69, 12.04, 15.363], [-6.448, 13.155, 15.349], [-3.953, 14.832, 15.377], [-1.075, 3.846, 16.462], [-3.868, 4.954, 16.519], [-4.152, 7.764, 16.497], [-6.93, 8.86, 16.486], [0.884, 11.1, 16.509], [-7.223, 11.661, 16.493], [-1.637, 9.434, 16.482], [-0.781, 1.057, 16.514], [1.429, 5.51, 16.51], [-4.435, 10.536, 16.491], [-1.342, 6.64, 16.52], [1.158, 8.31, 16.525], [-2.18, 15.03, 16.509], [-1.909, 12.21, 16.513], [-4.985, 16.143, 16.515], [-4.711, 13.34, 16.528], [0.053, 9.616, 18.758], [-2.176, 5.147, 18.754], [-0.225, 12.404, 18.761], [-2.461, 7.943, 18.754], [-4.96, 6.264, 18.759], [-3.008, 13.525, 18.763], [-2.744, 10.728, 18.757], [-5.254, 9.049, 18.76], [-3.287, 16.319, 18.763], [-5.544, 11.838, 18.757], [-8.033, 10.169, 18.757], [2.84, 8.506, 18.765], [-5.821, 14.645, 18.763], [0.608, 4.021, 18.752], [-1.899, 2.357, 18.75], [0.33, 6.818, 18.766], [-1.634, 9.428, 21.008], [-3.864, 4.962, 21.006], [-1.91, 12.222, 21.005], [-4.143, 7.754, 21.006], [-2.19, 15.012, 21.007], [-4.702, 13.337, 21.001], [-4.423, 10.546, 21.009], [-6.936, 8.872, 21.009], [-4.979, 16.131, 21.01], [-7.215, 11.662, 21.007], [-0.791, 1.053, 21.002], [1.162, 8.312, 21.007], [1.441, 5.519, 21.009], [-1.071, 3.846, 21.009], [0.884, 11.103, 21.006], [-1.351, 6.637, 21.006], [-0.877, 10.917, 22.181], [-3.111, 6.45, 22.183], [-1.156, 13.709, 22.182], [-3.391, 9.242, 22.184], [-5.903, 7.567, 22.183], [-3.949, 14.826, 22.183], [-3.669, 12.035, 22.183], [-6.182, 10.36, 22.184], [-4.228, 17.62, 22.184], [-6.46, 13.151, 22.182], [-0.039, 2.541, 22.183], [1.917, 9.801, 22.182], [2.195, 7.008, 22.183], [-0.319, 5.333, 22.184], [-2.832, 3.657, 22.182], [-0.598, 8.125, 22.183], [0.156, 9.614, 23.36], [-2.079, 5.146, 23.359], [-0.124, 12.406, 23.356], [-2.357, 7.939, 23.359], [-4.872, 6.264, 23.359], [-2.916, 13.523, 23.361], [-2.637, 10.732, 23.36], [-5.15, 9.056, 23.361], [-3.194, 16.316, 23.36], [-5.428, 11.849, 23.36], [-7.942, 10.174, 23.359], [2.948, 8.498, 23.359], [-5.707, 14.64, 23.36], [0.715, 4.029, 23.36], [-1.798, 2.353, 23.359], [0.435, 6.822, 23.359], [-1.525, 9.431, 25.606], [-3.761, 4.964, 25.606], [-1.806, 12.225, 25.607], [-4.039, 7.755, 25.606], [-2.084, 15.016, 25.607], [-4.595, 13.341, 25.607], [-4.318, 10.549, 25.608], [-6.832, 8.873, 25.607], [-4.876, 16.133, 25.608], [-7.11, 11.666, 25.606], [-0.688, 1.055, 25.607], [1.266, 8.316, 25.608], [1.547, 5.523, 25.607], [-0.966, 3.846, 25.607], [0.987, 11.106, 25.607], [-1.247, 6.64, 25.607], [0.154, 9.615, 27.855], [-2.079, 5.148, 27.854], [-0.123, 12.408, 27.856], [-2.357, 7.941, 27.855], [-4.87, 6.264, 27.854], [-2.915, 13.525, 27.858], [-2.636, 10.732, 27.857], [-5.15, 9.054, 27.854], [-3.193, 16.316, 27.857], [-5.428, 11.849, 27.857], [-7.943, 10.172, 27.855], [2.948, 8.496, 27.857], [-5.708, 14.641, 27.856], [0.714, 4.03, 27.853], [-1.798, 2.355, 27.854], [0.435, 6.823, 27.855], [-0.878, 10.918, 29.032], [-3.111, 6.452, 29.03], [-1.154, 13.711, 29.034], [-3.393, 9.243, 29.032], [-5.902, 7.567, 29.034], [-3.947, 14.827, 29.034], [-3.669, 12.034, 29.032], [-6.181, 10.358, 29.03], [-4.226, 17.619, 29.033], [-6.461, 13.151, 29.032], [-0.039, 2.54, 29.031], [1.916, 9.8, 29.031], [2.195, 7.008, 29.032], [-0.32, 5.334, 29.031], [-2.833, 3.659, 29.03], [-0.599, 8.126, 29.032], [-1.635, 9.428, 30.209], [-3.861, 4.965, 30.209], [-1.909, 12.222, 30.209], [-4.144, 7.754, 30.211], [-2.185, 15.013, 30.213], [-4.701, 13.336, 30.212], [-4.424, 10.546, 30.208], [-6.934, 8.872, 30.208], [-4.979, 16.13, 30.21], [-7.215, 11.662, 30.205], [-0.79, 1.053, 30.212], [1.162, 8.31, 30.21], [1.441, 5.518, 30.204], [-1.074, 3.845, 30.204], [0.882, 11.105, 30.203], [-1.353, 6.639, 30.21], [0.033, 9.621, 32.447], [-2.165, 5.143, 32.462], [-0.224, 12.417, 32.449], [-2.471, 7.937, 32.47], [-4.97, 6.272, 32.476], [-3.01, 13.54, 32.464], [-2.751, 10.738, 32.463], [-5.25, 9.057, 32.477], [-3.27, 16.32, 32.465], [-5.542, 11.841, 32.466], [-8.021, 10.163, 32.463], [2.853, 8.502, 32.446], [-5.814, 14.628, 32.452], [0.604, 4.005, 32.456], [-1.898, 2.361, 32.45], [0.314, 6.806, 32.451]]}}], "notes_on_the_results": {"notes": ["in cells 1, 2 and 3 the two interfaces together are rich in the semiconductor's anions, as the search could choose among a face's endings and add atoms; a real contact with fewer to draw on could have another barrier", "the chemical potentials given are in the middle of the range that the two crystals allow; the search could add or remove atoms at those, as if from a reservoir, and the interface energy includes what that gained; had the two crystals been their only source, with pure elements left over, the same cells would give about 1.8 J/m², or less if those elements reacted in turn", "at electron barriers under 0.16 eV the Fermi level is inside r²SCAN's own conduction band, whose electrons may hold the barrier up"]}, "run_times": ["structure search with the learned potential PET-MAD, 3 runs (220 to 343 atoms): 1,158 to 1,203 s each on 16 vCPUs (AMD EPYC, Intel Xeon).", "r²SCAN relaxation in our DFT code, 3 runs (220 to 343 atoms): 221 to 717 s each on 60 vCPUs (AMD EPYC).", "r²SCAN single point in our DFT code (220 atoms): 624 s on 60 vCPUs (AMD EPYC).", "r²SCAN single point in our DFT code, 2 runs (266 to 343 atoms): 309 to 494 s each on 60 vCPUs (AMD EPYC)."]}